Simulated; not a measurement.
{"material": "amorphous Ge₅Te₈₈Se₇", "nominal_atomic_percent": {"Ge": 5.0, "Se": 7.0, "Te": 88.0}, "how_its_cells_were_made": "A learned potential (a NEP) cooled 6 melts of about 100 atoms (starting temperature 1200 K) at 0.7 K/ps, under 0.3 GPa, and another, PET-MAD, annealed them. VASP, in r²SCAN+rVV10 without spin, then relaxed each glass's atoms and volume at 0 K. The melts were cooled under a load, which was chosen to bring six trial glasses near their measured densities. So fast a quench leaves more disorder than a real glass has, and the composition may really crystallise or unmix.", "cell": "Number 4 of 6. One cell's values scatter about the glass's.", "atoms_in_the_cell": {"Ge": 5, "Se": 7, "Te": 88}, "structure": {"method": "A learned potential's quench, last relaxed in r²SCAN+rVV10 by our DFT code.", "cubic_cell_side_angstrom": 15.317, "positions_angstrom": {"Ge": [[7.93, 13.28, 3.55], [3.96, 13.09, 10.69], [4.98, 9.9, 11.59], [10.2, 0.19, 4.93], [11.5, 12.48, 3.18]], "Se": [[2.21, 8.84, 6.65], [1.6, 2.72, 4.05], [9.86, 7.23, 3.3], [8.27, 0.3, 3.55], [4.76, 12.03, 12.65], [12.18, 14.62, 4.01], [9.45, 12.33, 1.98]], "Te": [[6.37, 1.44, 6.68], [1.24, 4.75, 11.85], [1.88, 12.57, 2.08], [14.43, 10.86, 4.58], [14.88, 9.58, 9.49], [14.74, 4.08, 8.16], [6.74, 0.62, 9.73], [2.39, 11.59, 9.26], [6.03, 14.15, 0.21], [8.91, 0.37, 14.0], [1.26, 2.89, 1.02], [12.86, 5.58, 1.81], [0.18, 1.53, 8.81], [11.2, 0.16, 0.63], [12.92, 5.68, 13.98], [1.73, 13.95, 14.98], [11.71, 10.8, 5.16], [9.0, 9.58, 8.21], [2.62, 15.13, 11.49], [10.45, 1.13, 11.85], [2.8, 10.27, 4.61], [0.37, 13.67, 10.06], [4.56, 13.77, 6.62], [0.66, 6.82, 14.68], [5.19, 11.24, 5.54], [2.15, 6.49, 3.42], [8.5, 12.41, 11.48], [4.47, 5.26, 9.3], [9.59, 14.54, 7.26], [7.41, 3.72, 7.98], [0.49, 11.75, 13.8], [9.83, 5.98, 10.0], [8.61, 6.0, 13.03], [0.04, 13.02, 6.08], [10.97, 1.96, 8.17], [3.7, 9.5, 15.15], [3.58, 1.7, 7.16], [0.47, 8.72, 1.38], [0.41, 7.27, 5.45], [12.43, 8.24, 13.01], [11.6, 12.59, 14.6], [10.79, 2.73, 2.09], [2.27, 6.9, 9.84], [13.04, 0.14, 8.41], [6.96, 3.3, 12.66], [8.24, 3.53, 1.31], [6.39, 3.7, 3.36], [6.19, 13.22, 9.04], [7.33, 10.39, 14.96], [13.33, 11.89, 1.38], [7.36, 9.13, 12.38], [8.52, 12.26, 5.86], [5.59, 12.67, 2.54], [4.7, 4.89, 12.72], [10.76, 13.88, 10.74], [13.61, 12.88, 12.53], [10.45, 10.45, 10.32], [1.37, 14.57, 3.88], [13.33, 1.34, 14.33], [7.59, 5.74, 6.14], [6.21, 0.48, 12.51], [7.54, 7.62, 9.5], [14.54, 1.01, 1.53], [3.14, 8.26, 12.6], [3.44, 2.62, 9.72], [3.36, 4.71, 5.21], [13.42, 5.35, 4.59], [5.69, 7.67, 3.51], [13.09, 8.32, 1.98], [13.8, 11.96, 8.47], [4.1, 0.88, 0.7], [4.4, 5.13, 0.19], [8.08, 8.98, 3.89], [14.02, 4.69, 10.77], [0.85, 2.36, 13.54], [9.9, 9.35, 15.18], [10.63, 4.14, 13.37], [5.76, 7.61, 0.33], [4.81, 1.39, 3.26], [10.84, 5.63, 7.39], [4.95, 10.07, 9.0], [15.29, 8.55, 12.56], [9.16, 6.81, 0.78], [10.87, 2.63, 5.35], [14.56, 2.84, 4.98], [12.5, 8.13, 9.8], [12.61, 7.71, 6.96], [5.03, 6.92, 6.29]]}}, "density": {"method": "The volume that VASP's r²SCAN+rVV10 gave after the learned potential's quench.", "known_error": "It was about 4% under the measured density in 32 chalcogenide glasses and films.", "g_per_cm3": 5.61}, "thermal_conductivity": {"method": "Calculated by the harmonic theory of Allen and Feldman, in r²SCAN+rVV10 without spin, by our plane-wave PAW DFT code. That relaxed the cell's atoms again at its volume, to 0.003 eV/Å, and found its force constants by perturbation theory, at 300 eV and Γ. They were interpolated to 4×4×4 wavevectors. The long-ranged forces of the Born charges are left out in this cell, where the filled and empty levels at that k-point, which may be a defect's, lie within 0.5 eV, and the levels there are smeared by 0.05 eV. A mode's diffusivity sums its couplings to the others by the heat flux, and we gave that sum's delta function a Gaussian's standard deviation of 0.25 meV, which is four spacings of the lower half of the modes. The modes have Bose–Einstein statistics, and the structure is frozen at every temperature. Anharmonicity, the long free paths of sound waves, any electrons' heat and a film's interfaces are left out.", "known_error": "It usually reads low, and it failed its check on changes. For about 35 chalcogenide glasses and films at room temperature, it gave a median of about 0.75 of the measured value, and 0.6 to 1.15 for eight in ten. Most bulk selenides read about 0.7, as did Ge₂Sb₂Te₅, the best-measured film, while one laboratory's films and two Te-rich glasses mostly read high. It followed the changes among bulk Ge–Ga–Se glasses, but among like tellurides it did worse than assuming none. Other temperatures are unchecked, and many such glasses soften or crystallise below 600 K.", "cautions": ["Some of these results are doubtful; see the notes after them."], "at_300_k_w_per_m_k": 0.134, "along_x_y_and_z_at_300_k_w_per_m_k": [0.136, 0.126, 0.14], "by_temperature_w_per_m_k": {"100 K": 0.127, "150 K": 0.131, "200 K": 0.133, "250 K": 0.133, "300 K": 0.134, "400 K": 0.134, "500 K": 0.134, "600 K": 0.134}, "notes_on_the_results": {"cautions": ["In this cell, some interpolated modes away from Γ are imaginary, and are left out."]}}, "run_times": ["r²SCAN+rVV10 relaxation, perturbation theory and Allen–Feldman sums in our DFT code (100 atoms): 3,423 s on 16 vCPUs (AMD EPYC)."]}